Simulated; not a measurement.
{"formula": "HfRuGe", "space_group": "P-62m", "property": "Mössbauer parameters", "of": {"nucleus": "99Ru"}, "method": {"name": "r²SCAN", "program": "dft", "known_error": "In our tests its isomer shifts missed 11 measured ones by 0.06 mm/s on average, of a range of 1.9."}, "notes": ["The parameters are for atoms at rest. Velocities are for the γ ray of 89.4 keV. The coupling is eQVzz, for the excited level's tabulated quadrupole moment Q of +231 mb (Stone, IAEA, INDC(NDS)-0833, 2021).", "The isomer shift is against Ru metal, from the density at the nucleus by a straight line that is fitted to the measured shifts of 11 sites. Four of those are complex ions, which we calculated in salts of our own choice. We haven't compared this nucleus's calculated couplings with measured ones.", "Spin–orbit coupling is left out, which can move the gradients at and beside Hf. In our tests it moved some heavy elements' by next to nothing, and Bi's in Bi₂Se₃ by over half.", "The remaining notes are on the crystal's structure and ground state.", "A real form can lie above another if it is made at high pressure or temperature. DFT can also misrank two forms, as r²SCAN puts rutile above anatase, and hcp Co above bcc."], "structure": {"cell": {"a": 6.712, "c": 3.735}, "sites": [["Hf", "3f", 0.4143, 0, 0], ["Ru", "3g", 0.7539, 0, 0.5], ["Ge", "1a", 0, 0, 0], ["Ge", "2d", "1/3", "2/3", 0.5]], "relaxed_in": "r²SCAN", "starting_structure": "a calculated one from the Materials Project"}, "values": {"sites": {"Ru": {"isomer_shift_mm_per_s": -0.36, "quadrupole_coupling_mm_per_s": 0.18, "Vzz_1e21_V_per_m2": 2.28, "asymmetry": 0.18, "Vzz_axis": "along c"}}}, "ground_state": {"method": "r²SCAN", "program": "dft", "energy_above_hull_meV_per_atom": 20, "magnetic_order": "none"}, "notes_on_the_results": {"notes": ["By Löwdin's projections, Ru's d orbitals hold 7.42 electrons, and dxy + dx²−y² − (dxz + dyz)/2 − dz² is −0.18, with z along the axis of Vzz. These counts move charge from anions to cations, so they compare only between sites with like neighbours, and to about 0.03 electron. A positive imbalance makes Vzz more positive, but uneven p orbitals, which aren't counted, often outweigh it.", "The remaining notes are on the crystal's structure and ground state.", "The crystal lies 20 meV per atom above another structure of this formula, one built by analogy with a form of ZrRuGe, in space group Ima2."]}, "run_times": {"this_property": ["r²SCAN single point with electric field gradients (9 atoms, 3,168 k-points): 20 s on 16 vCPUs (AMD EPYC).", "r²SCAN single point with electric field gradients (9 atoms, 1,700 k-points): 31 s on 4 vCPUs (AMD EPYC).", "r²SCAN single point (9 atoms, 832 k-points): 25 s on 4 vCPUs (AMD EPYC).", "Together these used 9.1 vCPU-minutes."]}}